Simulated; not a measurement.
{"formula": "Ba5Y8Mn4O21", "space_group": "I4/m", "property": "core-level binding energy in X-ray photoemission", "of": {"line": "Y 3d5/2"}, "method": {"name": "r²SCAN+U (U = 1.7 eV on Mn) without the valence electrons' spin–orbit coupling, with a core electron taken out of one atom in a supercell of 76 atoms, and the valence electrons relaxed (ΔSCF)", "program": "dft", "known_error": "We have set no line with a U against a measurement. Without one, r²SCAN's own energies in crystals with a gap were usually too high, by up to 1.3 eV for a 1s line and 3.8 for others."}, "notes": ["The spins were started in the crystal's antiferromagnetic order.", "Counted from the valence band's top, an energy tells as much of that top as of the atom's charge, and a spectrum that is counted from the Fermi level would lie higher.", "The sites of Y are numbered as the structure lists them, and a value without a site is the mean over its atoms.", "The energies are the calculation's own, with no measured line to set their scale. In the supercell, the DFT code's search for a lower state of the electrons was off. Satellites, vibrations and surfaces are left out.", "The remaining notes are on the crystal's structure and ground state.", "In our tests on oxides of divalent Mn or Ni, the gap in r²SCAN with a U was mostly too narrow, by up to 1.8 eV.", "r²SCAN+U can choose the wrong magnetic order, or give one to a crystal that really has none."], "caution": "The crystal's structure or ground state is in some doubt; see the notes after the results.", "structure": {"cell": {"a": 13.876, "c": 5.751}, "sites": [["Ba", "2a", 0, 0, 0], ["Ba", "8h", 0.139, 0.4657, 0], ["Y", "8h", 0.1696, 0.7519, 0], ["Y", "8h", 0.3582, 0.5889, 0], ["Mn", "8h", 0.0402, 0.2492, 0], ["O", "2b", 0, 0, 0.5], ["O", "8h", 0.038, 0.6269, 0], ["O", "16i", 0.0485, 0.8222, 0.2511], ["O", "16i", 0.1489, 0.2574, 0.2507]], "relaxed_in": "r²SCAN+U (U = 1.7 eV on Mn)", "starting_structure": "a calculated one from the Materials Project"}, "values": {"binding_energy_from_the_valence_band_top_eV": 156.79, "binding_energy_from_the_valence_band_top_by_site_eV": {"Y1": 156.88, "Y2": 156.71}, "counted_from": "the valence band's top"}, "ground_state": {"method": "r²SCAN+U", "program": "dft", "energy_above_hull_meV_per_atom": 0, "magnetic_order": "antiferromagnetic"}, "notes_on_the_results": {"notes": ["The same calculation in plain r²SCAN gives a mean of 157.25 eV.", "The hole leaves the supercell charged. The DFT code adds 0.43 eV for its periodic images, with the electrons' permittivity of 4.6 to 4.7 that it gives in PBEsol+U.", "The remaining notes are on the crystal's structure and ground state.", "In rougher runs, whose k-points may differ, another magnetic order lies only 2.0 meV per Mn above the one that is given, and has a gap in r²SCAN+U that is about 0.3 eV narrower."]}, "run_times": {"this_property": ["r²SCAN+U single point (76 atoms, 6 k-points, spin-polarised): 27 s on 16 vCPUs (AMD EPYC).", "PBEsol+U DFPT permittivity and Born charges with their ground state (76 atoms, 18 k-points, further k-points of its own for the field's response, spin-polarised): 13 min on 16 vCPUs (AMD EPYC).", "pydefect, image-charge correction: 3 s on 4 vCPUs (AMD EPYC).", "r²SCAN+U ΔSCF core-level binding energy from a ground state and a core-hole run, 2 runs (76 atoms, 6 k-points, spin-polarised): 3.0 min each on 16 vCPUs (AMD EPYC).", "r²SCAN single point (76 atoms, 6 k-points, spin-polarised): 20 s on 16 vCPUs (AMD EPYC).", "r²SCAN ΔSCF core-level binding energy from a ground state and a core-hole run, 2 runs (76 atoms, 6 k-points, spin-polarised): 2.8 min each on 16 vCPUs (AMD EPYC).", "Together these used 6.8 vCPU-hours."]}}